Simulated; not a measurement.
{"formula": "Rb2K2CdSb2", "space_group": "R-3m", "property": "Mössbauer parameters", "of": {"nucleus": "121Sb"}, "method": {"name": "r²SCAN+rVV10", "program": "dft", "known_error": "In our tests its isomer shifts missed 16 measured ones by 0.5 mm/s on average, and its quadrupole couplings missed 83 measured ones of various elements, three of them Sb's, by 10% in the median."}, "notes": ["The parameters are for atoms at rest. Velocities are for the γ ray of 37.13 keV. The coupling is eQVzz, for the ground level's tabulated quadrupole moment Q of −543 mb (Stone, IAEA, INDC(NDS)-0833, 2021).", "The isomer shift is against InSb, from the density at the nucleus by a straight line that is fitted to the measured shifts of 16 sites. In our tests that line put InSb itself at +0.47 mm/s, and not at zero. How well it ranks similar crystals hasn't been tested.", "Spin–orbit coupling is left out, which can move the gradients at and beside Sb. In our tests it moved some heavy elements' by next to nothing, and Bi's in Bi₂Se₃ by over half.", "The remaining notes are on the crystal's structure and ground state.", "Without spin–orbit coupling, a narrow gap in r²SCAN+rVV10 of a compound of Sb, Te, Hg or Tl can be too wide as well as too narrow.", "With spin–orbit coupling a gap in r²SCAN+rVV10 is usually too narrow, so it needn't be nearer the real one than the gap without."], "structure": {"cell": {"a": 6.085, "c": 30.519}, "sites": [["Rb", "6c", 0, 0, 0.2071], ["K", "6c", 0, 0, 0.3855], ["Cd", "3a", 0, 0, 0], ["Sb", "6c", 0, 0, 0.0867]], "relaxed_in": "r²SCAN+rVV10", "starting_structure": "a calculated one from the Open Quantum Materials Database"}, "values": {"sites": {"Sb": {"isomer_shift_mm_per_s": 0.6, "quadrupole_coupling_mm_per_s": -7.27, "Vzz_1e21_V_per_m2": 16.6, "asymmetry": 0, "Vzz_axis": "along c (towards a neighbouring Cd)"}}}, "ground_state": {"method": "r²SCAN+rVV10", "program": "dft", "energy_above_hull_meV_per_atom": 22, "magnetic_order": "none"}, "notes_on_the_results": {"notes": ["By Löwdin's projections, Sb's valence shell holds 1.79 s and 4.66 p electrons, of which the p orbital along the axis of Vzz holds 1.39 electrons, and the two across it 1.63 each on average. These counts move charge from anions to cations, so they compare only between sites with like neighbours, and to about 0.03 electron. In our tests such counts followed large changes of a gradient, but not always those of about 10%. In a few test crystals an s electron was worth about −19 mm/s of shift, and a p electron +1."]}, "run_times": {"this_property": ["r²SCAN+rVV10 single point with electric field gradients (7 atoms, 108 k-points): 23 s on 4 vCPUs (Intel Xeon).", "r²SCAN+rVV10 single point (7 atoms, 108 k-points): 25 s on 4 vCPUs (Intel Xeon).", "Together these used 3.2 vCPU-minutes."]}}